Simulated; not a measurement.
{"formula": "BiNiO3", "space_group": "P-1", "property": "quasiparticle band gap", "method": {"name": "G₀W₀ from r²SCAN, without phonons or spin–orbit coupling", "program": "VASP 6.6.1", "known_error": "In our tests on 16 magnetic insulators of 3d metals, G₀W₀ from r²SCAN missed the measured gap, mostly an optical one, by 0.35 eV on average and by 1.1 at worst, and was usually too narrow."}, "notes": ["The d orbitals of Ni are filled as in the ground state, but neither r²SCAN nor G₀W₀ has a U.", "The least direct gap is taken within one spin.", "Spin–orbit coupling on Bi can narrow the gap by tenths of an eV or more where its p or d states form a band edge, above all a degenerate one.", "VASP gives the quasiparticle levels, in the ground state's magnetic order, and our own scripts extrapolate them in k-points and basis and interpolate them between k-points.", "Coordinates of k are in the reciprocal axes of the conventional cell.", "The remaining notes are on the crystal's structure and ground state.", "The measured crystal that matches it was made under high pressure, and may be only metastable at normal pressure.", "r²SCAN+U can choose the wrong magnetic order, or give one to a crystal that really has none."], "values": {"band_gap_eV": 0.95, "gap_type": "indirect", "valence_top_at": "Γ", "conduction_bottom_at": "zone-boundary point k = (0.5, 0, 0)", "least_direct_gap_eV": 1.22, "least_direct_gap_at": "zone-boundary point k = (0, 0.5, 0)", "numerical_error_eV": 0.17, "band_gap_with_spin_orbit_eV": null, "band_gap_in_r²SCAN_eV": 0.61, "distance_between_the_two_spins'_valence_tops_eV": 0.09, "distance_between_the_two_spins'_conduction_bottoms_eV": 0.07, "quasiparticle_weight_at_valence_top": 0.63, "quasiparticle_weight_at_conduction_bottom": 0.72}, "measured": ["Measured: band gap 1.1 eV (triclinic distorted perovskite, powder, soft X-ray emission and absorption)."], "structure": {"cell": {"a": 5.403, "b": 5.666, "c": 7.734, "alpha": 87.88, "beta": 90.04, "gamma": 88.29}, "sites": [["Bi", "2i", 0.0086, 0.4451, 0.2311], ["Bi", "2i", 0.4891, 0.9406, 0.2773], ["Ni", "1a", 0, 0, 0], ["Ni", "1b", 0, 0, 0.5], ["Ni", "1e", 0.5, 0.5, 0], ["Ni", "1h", 0.5, 0.5, 0.5], ["O", "2i", 0.1434, 0.9651, 0.7494], ["O", "2i", 0.1659, 0.672, 0.0306], ["O", "2i", 0.2151, 0.7301, 0.4128], ["O", "2i", 0.3169, 0.1658, 0.0859], ["O", "2i", 0.3281, 0.1874, 0.4565], ["O", "2i", 0.3933, 0.4219, 0.7589]], "relaxed_in": "r²SCAN+U (U = 2.4 eV on Ni)", "starting_structure": "a measured one from the Crystallography Open Database"}, "ground_state": {"method": "r²SCAN+U", "program": "our DFT code", "energy_above_hull_meV_per_atom": 26, "band_gap_eV": 0.89, "band_gap_with_spin_orbit_eV": 0.9, "magnetic_order": "ferrimagnetic"}, "notes_on_the_results": {"notes": ["Both edges belong to the spin of the positive moments.", "In r²SCAN+U the valence-band top lies elsewhere, at the zone-boundary point k = (0.5, 0.5, 0.5).", "The valence top of the spin of the positive moments lies 0.09 eV above the other spin's, and the conduction bottom of the spin of the positive moments lies 0.07 eV below the other spin's. So either spin may have the valence top and the conduction bottom, whichever is named here. The two bottoms lie 0.08 eV apart in r²SCAN+U and 0.10 eV apart in r²SCAN.", "By their charge within the atoms' spheres, the states at the top are 63% Ni d and 28% O p, and those at the bottom 51% O p and 19% Bi s. At the k-points that were calculated, the lowest empty level with 35% or more of its charge in d orbitals lies 1.80 eV above the bottom. It has 75% in them, with most on Ni. In r²SCAN that margin is 1.71 eV. In these runs r²SCAN's own gap is 0.61 eV, and these two states lie 0.86 eV apart in it. The electrons' permittivity ε∞, in the RPA on r²SCAN's orbitals, is 9.5 on the finest mesh, and 8.8 on the one before. The quasiparticles' weights Z are 0.63 at the top and 0.72 at the bottom.", "Convergence: meshes of 4 and 8 k-points, with the screening and the empty bands cut off at 100 eV, put the two edge states 1.22 eV apart. Extrapolating the mesh changes that by +0.01 eV, and extrapolating the basis by −0.28 eV. These steps are numerical, and only their sum is G₀W₀'s gap. The basis's effect was found on a coarse mesh, with cutoffs of up to 350 eV, and carried to these states by a fit on their orbitals. The gap's numerical error is about ±0.17 eV, mostly from the basis. The error of the conduction bottoms' distance is about ±0.14 eV.", "With spin–orbit coupling and the spins along c, the gap is 0.96 eV, the two spins' conduction bottoms lie 0.07 eV apart and the lowest empty d level lies 1.38 eV above the bottom. The shifts are those of like states in self-consistent r²SCAN+U, at the edges' k-points and others near them in energy. That run has a U of 4 eV, starts from the collinear filling of the d orbitals, and tries no other. These values with the coupling are unsure, since on Bi the coupling may be strong enough to reorder a shell or to bring another level to the gap, which such shifts would miss.", "The remaining notes are on the crystal's structure and ground state.", "Its opposed Ni moments are equal, as in an antiferromagnet, and it counts as ferrimagnetic only because no symmetry relates their sites."]}, "run_times": {"this_property": ["Our DFT code, r²SCAN+U single point with band energies (20 atoms, 168 k-points, bands at 1 k-point, spin-polarised): 26 s on 16 vCPUs (AMD EPYC)."]}}